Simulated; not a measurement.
{"formula": "Sr2MnTiO6", "space_group": "Fm-3m", "property": "surface energy and band edges", "of": {"face": "(1 1 0)", "termination": "half a plane of O, with Sr2MnTiO2 at 1.36 Å beneath it as cut"}, "method": {"name": "r²SCAN+U (U = 1.7 eV on Mn and 1.4 eV on Ti) on a slab, with HSE06 for the band edges that are marked so", "program": "dft", "known_error": "Magnets with a gap are untested, and on ten faces of other crystals ionisation energies were on average 0.8 eV too low in r²SCAN and 0.4 eV off in HSE06, and up to 1.7 and 1.1 too low. No slab in those tests had a U."}, "notes": ["The slab was started in the crystal's magnetic order, and no other was tried at the face.", "The moments are sizes, for each element's outermost atoms, however deep those lie. Each is within a sphere whose radius is about 0.4 of its atom's shortest bond, so a change in that bond at the face changes the value by that alone.", "The cut leaves half of one plane on each side, and a face that ends in a whole plane can have very different values.", "The cut breaks 28.6 Sr–O (2.72 Å), 4.8 Mn–O (1.90 Å) and 4.8 Ti–O (1.95 Å) bonds per nm², for the two new faces together.", "With a U, the d or f electrons at a face may have several states, and no other was sought.", "The slab is bare and stoichiometric. A learned potential (PET-OMat) chose its cut and starting positions, from which r²SCAN+U relaxed it, with its middle held. A reconstruction may have been missed.", "The remaining notes are on the crystal's structure and ground state.", "In our tests on oxides, the gap in r²SCAN with a U missed measured ones by 0.5 eV on average, and was about as often too wide as too narrow.", "r²SCAN+U can choose the wrong magnetic order, or give one to a crystal that really has none."], "caution": "Some of these results are doubtful; see the notes after them.", "structure": {"cell": {"a": 7.702}, "sites": [["Sr", "8c", 0.25, 0.25, 0.25], ["Mn", "4a", 0, 0, 0], ["Ti", "4b", 0.5, 0.5, 0.5], ["O", "24e", 0.2465, 0, 0]], "relaxed_in": "r²SCAN+U (U = 1.7 eV on Mn and 1.4 eV on Ti)", "starting_structure": "a calculated one from the Materials Project", "slab": {"atoms": 60, "thickness_A": 16.3, "surface_cell": {"a": 5.45, "b": 7.7, "gamma": 90.0}}}, "values": {"surface_energy_J_per_m2": 1.41, "ionisation_energy_eV": 6.5, "electron_affinity_eV": 4.87, "ionisation_energy_hse06_eV": 7.22, "electron_affinity_hse06_eV": 4.54, "gap_at_face_eV": 1.63, "tensile_surface_stress_averaged_over_directions_N_per_m": 0.0, "outer_atoms_move_out_from_slab_middle_A": {"O": -0.27}, "moment_within_spheres_of_topmost_atoms_μB": {"Mn": 2.37}, "their_moment_within_spheres_in_the_crystal_μB": {"Mn": 2.54}}, "ground_state": {"method": "r²SCAN+U", "program": "dft", "energy_above_hull_meV_per_atom": 0, "magnetic_order": "antiferromagnetic"}, "notes_on_the_results": {"notes": ["The surface stress isn't converged with thickness: a thinner slab gives -0.5 N/m.", "The remaining notes are on the crystal's structure and ground state.", "In rougher runs, whose k-points may differ, another magnetic order lies only 1.3 meV per Mn above the one that is given, and has a gap in r²SCAN+U that is about 0.5 eV wider."]}, "run_times": {"this_property": ["The learned potential PET-OMat, first guess at the structure, which DFT may not use (20 atoms): 8 s on 4 vCPUs (Intel Xeon).", "The learned potential PET-OMat, screening and relaxations of candidate slabs, 5 runs: from 46 s (at most 96 atoms, 1 face) to 10 min (at most 200 atoms, 2 faces) on 16 vCPUs, summing to 16 min.", "r²SCAN+U single point, 12 runs (spin-polarised): from 10 s (20 atoms, 180 k-points) to 2.8 min (100 atoms, 12 k-points, cell with vacuum) on 16 vCPUs (AMD EPYC), summing to 12 min.", "r²SCAN+U single point, 4 runs (spin-polarised): from 15 s (20 atoms, 4×4×4 k-mesh) to 51 s (40 atoms, 9 k-points, cell with vacuum) on 4 vCPUs (AMD EPYC), summing to 1.8 min.", "r²SCAN+U relaxation in a fixed cell, 6 runs (spin-polarised, cell with vacuum): from 48 s (40 atoms, 9 k-points, 9 steps) to 3.5 min (100 atoms, 6 k-points, 9 steps) on 16 vCPUs (AMD EPYC), summing to 9.8 min.", "r²SCAN+U single point with band energies, 3 runs (spin-polarised, cell with vacuum): from 95 s (60 atoms, 36 k-points, bands at 17 k-points) to 4.9 min (100 atoms, 12 k-points, bands at 18 k-points) on 16 vCPUs (AMD EPYC), summing to 8.7 min.", "r²SCAN+U single point with band energies (20 atoms, 32 k-points, bands at 1 k-point, spin-polarised): 11 s on 4 vCPUs (AMD EPYC).", "HSE06 single point (20 atoms, 32 k-points, spin-polarised): 24 s on 16 vCPUs (AMD EPYC).", "HSE06 single point, 3 runs (spin-polarised, cell with vacuum): from 2.4 min (40 atoms, 6 k-points) to 4.1 min (60 atoms, 6 k-points) on 16 vCPUs (AMD EPYC), summing to 8.9 min.", "Together these used 15 vCPU-hours.", "These runs were for 3 cuts of its faces together."]}}